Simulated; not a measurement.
{"molecule": "Fe(O2CH)2", "what": "How bis(formato)iron ionises, takes up an electron and breaks into ions, in the gas", "formula": "C2H2FeO4", "ligands": {"O2CH": "formato"}, "about": "Each species is calculated as one molecule in vacuum, in its lowest form found. Molecules are chosen to fill series, and some have never been made.", "series": ["The ions of M(O2CH)2, in the gas", "The ions of FeX2, in the gas", "Ions by the loss of O2CH from M(O2CH)2, in the gas", "Ions by the loss of X from FeX2, in the gas"], "method": {"program": "PySCF 2.15.1, with density fitting. Our own code converges most of its orbitals, by direct minimisation, moves the atoms, and does some of its sums in a faster order.", "structures": "Relaxed in ωB97X-D3(BJ) and def2-TZVP (def2-SVP on C and H past 12 atoms), with core potentials beyond Kr, and with diffuse s and p functions for an anion. Differences of its forces gave the harmonic vibrations. Hirshfeld's charges and spins rest on spherical, spin-restricted Hartree–Fock atoms in their ground configurations, with fractional fillings.", "search": "A neutral's shapes, conformers and spins were searched with the learned potential OrbMol-v2, and then with DFT. Each ion was relaxed in its likely spins, first in def2-SVP, from the neutral's structure, from forms that the potential proposed and, with up to 8 atoms, from stretched and bent ones. It's the lowest form that any start reached, even if its bonds changed. Other isomers weren't searched for, and may lie lower. For Fe(O2CH)2⁻, a low form with other bonds that the search had passed over was then tried in ωB97M-V. Whatever its spin, such a further form is given only if, with the shared terms, it's over 0.05 eV below the first in ωB97M-V, and below it in another functional too.", "energies": "Differences of single points on those structures, with all electrons and scalar relativity (X2C), in x2c-TZVPPall with diffuse s, p and d functions (on H, x2c-TZVPall with a diffuse s). Each electronic state is the lowest found in ωB97X-D3(BJ), and the other methods start from it. Open shells are unrestricted, and so is a singlet where that was found to lower it. The main method is ωB97M-V, whose VV10 term is added after convergence, and B2GP-PLYP is a double hybrid. Each species has the spin that is lowest in ωB97M-V, unless all three other functionals put another lower. PBE0, and r²SCAN more so, tend to spread a hole or an extra electron too widely, which makes such ions too stable. An anion counts only if it holds its electron, in ωB97M-V and at its own structure, since the energy of one that doesn't depends on the basis.", "CCSD(T)": "On BHandHLYP's determinant of the same state, in x2c-QZVPPall with diffuse s to f functions (on H, x2c-TZVPPall with diffuse s and p). The empty orbitals are cut to the natural ones with fillings over about 10⁻⁴, and MP2 adds the rest. The valence is correlated, with the outer core of groups 1 to 12 and the filled d shell of groups 13 and 14. It isn't extrapolated to a complete basis.", "shared_terms": "Every method's value includes the same spin–orbit shift, from two-component X2C with Boettger's screening, in a split-valence basis, with 30% exact and 70% non-collinear Slater exchange, whose spin part is scaled where a transition metal's spin would otherwise change. In tests that scaling itself lowered a state by up to 0.14 eV (2% of an ionisation energy), and which states had it isn't recorded. The shift can also miss much of a degenerate level's lowering, which matters most in small radicals of heavy metals. Adiabatic values and thresholds are for 0 K, with the same unscaled zero-point energies. Vertical ones have none. An affinity is positive where the anion lies below the neutral.", "neutrals_whose_search_was_refined_in_PBE0-D3(BJ)_in_dft": ["O2CH"]}, "checks_against_measurements": ["On 24 measured vertical ionisation energies of transition metals' compounds (d⁰ and d¹⁰ halides and oxides, metallocenes and two carbonyls), ωB97M-V is off by a mean of 0.22 eV (2.3%), which passes the limit of 5% that was set beforehand, as do its trends. It had no case like this one, so this counts as unchecked.", "On 23 measured adiabatic ionisation energies of transition metals' compounds (small oxides, carbonyls, Cp compounds and three monofluorides), ωB97M-V is off by a mean of 0.22 eV (2.9%), which passes the limit of 5% that was set beforehand, as do its trends. It had no case like this one, so this counts as unchecked.", "On 36 measured adiabatic electron affinities of transition metals' compounds (mostly oxides and carbonyls, with only two halides), ωB97M-V is off by a mean of 0.20 eV (9.8%), which passes the limit of 12% that was set beforehand, as do its trends. It had no case like this one, so this counts as unchecked.", "On 14 measured vertical detachment energies (two thirds of them of metal halides' closed-shell anions), ωB97M-V is off by a mean of 0.13 eV (2.7%), but that is too few to judge. It gave no value for 1 more. Its mean signed error is -2.0%, and its largest is 0.22 eV. Its differences between related molecules are 17% off, and 5 of the 5 that are clearly not zero have the right sign. The other methods' mean errors are PBE0-D3(BJ) 11.1% on 14, r²SCAN-D4 15.0% on 14, B2GP-PLYP-D3(BJ) 5.4% on 14, CCSD(T) 1.2% on 14.", "On 16 measured thresholds of dissociative ionisation (of halomethanes, three hydrides and three carbonyls), ωB97M-V is off by a mean of 0.25 eV (2.1%), which passes the limit of 3% that was set beforehand, as do its trends. It had no case like this one, so this counts as unchecked.", "Vertical affinities and the other thresholds have no check of their own."], "check_of_the_search": "120 of these molecules, of up to 25 atoms, were drawn at random and calculated again from other starts, with twice the search. Of 63 main-group ones, 59 kept their ionisation energies and adiabatic affinity within 0.05 eV (about 0.5% of an ionisation energy), and in 1 a value changed by over 0.2 eV or only one search found the ion. Of 57 with a transition metal, 54 kept their ionisation energies and adiabatic affinity within 0.05 eV (about 0.5% of an ionisation energy), and in none a value changed by over 0.2 eV or only one search found the ion.", "check_in_a_second_code": "Psi4 1.11 repeated ωB97M-V's single points for 56 small molecules drawn at random, from its own first guess and with no search for the electronic state. Of 99 adiabatic ionisation energies and affinities, 88 agree within 0.02 eV (about 0.2% of an ionisation energy, or 1% of an affinity), and 9 differ by over 0.1 eV. In 8 of those Psi4's total energies are the higher, as they would be if it stopped in a higher state. The median difference is 0.3 meV. ", "doubts": ["Some of these results are doubtful; see the notes after them."], "ionisation": {"vertical_ionisation_energy": {"eV": {"ωB97M-V": 9.47, "PBE0-D3(BJ)": 9.16, "r²SCAN-D4": 8.62, "B2GP-PLYP-D3(BJ)": 9.51, "CCSD(T)": 9.28}, "agreement": "They agree on its sign, and span 0.89 eV (9% of ωB97M-V's).", "of_which_eV": {"spin–orbit": 0.0}}, "adiabatic_ionisation_energy": {"eV": {"ωB97M-V": 9.0, "PBE0-D3(BJ)": 8.73, "r²SCAN-D4": 8.23, "B2GP-PLYP-D3(BJ)": 9.03, "CCSD(T)": 8.72}, "agreement": "They agree on its sign, and span 0.80 eV (9% of ωB97M-V's).", "of_which_eV": {"zero-point": 0.03, "spin–orbit": 0.0}}, "the_ion's_relaxation_from_the_neutral's_structure_in_ωB97M-V_eV": -0.5, "the_orbital_that_is_emptied_in_ωB97M-V": {"percent_on": {"Fe 3d": 93, "O 2p": 4}, "rms_radius_Å": 0.9, "without_that_electron_it_is_a": "sextet"}}, "attachment": {"vertical_electron_affinity": {"eV": {"ωB97M-V": 0.58, "PBE0-D3(BJ)": 0.46, "r²SCAN-D4": 0.79, "B2GP-PLYP-D3(BJ)": -0.2, "CCSD(T)": 0.36}, "agreement": "They disagree on its sign, and span 0.99 eV (171% of ωB97M-V's).", "of_which_eV": {"spin–orbit": 0.0}}, "adiabatic_electron_affinity": {"the_ion_is": "rearranged", "eV": {"ωB97M-V": 1.23, "PBE0-D3(BJ)": 1.14, "r²SCAN-D4": 1.34, "B2GP-PLYP-D3(BJ)": 1.04, "CCSD(T)": 1.07}, "agreement": "They agree on its sign, and span 0.30 eV (24% of ωB97M-V's).", "of_which_eV": {"zero-point": 0.05, "spin–orbit": 0.0}}, "anion's_vertical_detachment_energy": {"the_ion_is": "rearranged", "eV": {"ωB97M-V": 2.34, "PBE0-D3(BJ)": 2.15, "r²SCAN-D4": 2.37, "B2GP-PLYP-D3(BJ)": 2.05, "CCSD(T)": 2.18}, "agreement": "They agree on its sign, and span 0.32 eV (14% of ωB97M-V's).", "of_which_eV": {"spin–orbit": 0.0}}, "the_ion's_relaxation_from_the_neutral's_structure_in_ωB97M-V_eV": -0.6, "the_extra_electron's_orbital_in_the_relaxed_anion_in_ωB97M-V": {"percent_on": {"Fe 3d": 52, "Fe 4s": 44}, "rms_radius_Å": 1.5, "without_that_electron_it_is_a": "quintet"}, "notes": ["Fe(O2CH)2⁻ has 2 stretched or broken Fe–O bonds (3.30 Å).", "A spectrum is unlikely to show the adiabatic value, since that form is so unlike the neutral, and a barrier may lie between them."]}, "breaking": {"a_threshold_is": "The least energy that an electron has to bring, for two parts at rest in their lowest forms. An ion can appear later than that, since no barrier or rate of breaking is calculated, and attachment happens only at the molecule's resonances, which aren't calculated either. A negative threshold means that the step gives out energy. To break a bond into neutrals or an ion pair, an electron usually has to excite the molecule first, which can take several eV more than the energy given. Only the breaks that are listed were calculated, and another, such as one within a ligand or the loss of H2 or HX, may need less.", "breaks": [{"parts": [{"species": "Fe(O2CH)", "name": "(formato)iron", "spins": {"Fe(O2CH)": "sextet", "Fe(O2CH)⁺": "quintet", "Fe(O2CH)⁻": "quintet"}, "in_ωB97M-V_eV": {"adiabatic ionisation energy": 7.28, "adiabatic electron affinity": 1.16}}, {"species": "O2CH", "name": "the neutral radical of the formato ligand", "spins": {"O2CH": "doublet", "O2CH⁺": "singlet", "O2CH⁻": "singlet"}, "in_ωB97M-V_eV": {"adiabatic ionisation energy, to O2CH⁺ (rearranged)": 7.45, "adiabatic electron affinity": 3.5}, "notes": ["O2CH⁺ has 1 stretched or broken C–H bond (1.91 Å) and 1 new O–H contact at a bonding distance (0.99 Å).", "In the search's def2-SVP, the lowest form with the neutral's bonds is a triplet 4.2 eV higher, which may not be a minimum."]}], "thresholds": [{"bond dissociation energy at 0 K": "Fe(O2CH)2 → Fe(O2CH) + O2CH", "eV": {"ωB97M-V": 5.13, "PBE0-D3(BJ)": 4.76, "r²SCAN-D4": 4.62, "B2GP-PLYP-D3(BJ)": 5.1, "CCSD(T)": 5.17}, "agreement": "They agree on its sign, and span 0.55 eV (11% of ωB97M-V's).", "of_which_eV": {"zero-point": -0.17, "spin–orbit": 0.0}}, {"dissociative ionisation": "e⁻ + Fe(O2CH)2 → Fe(O2CH)⁺ + O2CH + 2 e⁻", "eV": {"ωB97M-V": 12.4, "PBE0-D3(BJ)": 12.19, "r²SCAN-D4": 12.07, "B2GP-PLYP-D3(BJ)": 12.52, "CCSD(T)": 12.59}, "agreement": "They agree on its sign, and span 0.52 eV (4% of ωB97M-V's).", "of_which_eV": {"zero-point": -0.15, "spin–orbit": 0.0}, "dissociation_energy_of_Fe(O2CH)2⁺_into_these_in_ωB97M-V_eV": 3.41}, {"dissociative ionisation": "e⁻ + Fe(O2CH)2 → Fe(O2CH) + O2CH⁺ (rearranged) + 2 e⁻", "eV": {"ωB97M-V": 12.57, "PBE0-D3(BJ)": 12.41, "r²SCAN-D4": 12.42, "B2GP-PLYP-D3(BJ)": 12.45, "CCSD(T)": 12.59}, "agreement": "They agree on its sign, and span 0.18 eV (1% of ωB97M-V's).", "of_which_eV": {"zero-point": -0.06, "spin–orbit": 0.0}, "dissociation_energy_of_Fe(O2CH)2⁺_into_these_in_ωB97M-V_eV": 3.57}, {"dissociative attachment": "e⁻ + Fe(O2CH)2 → Fe(O2CH)⁻ + O2CH", "eV": {"ωB97M-V": 3.96, "PBE0-D3(BJ)": 3.8, "r²SCAN-D4": 3.55, "B2GP-PLYP-D3(BJ)": 4.13, "CCSD(T)": 4.17}, "agreement": "They agree on its sign, and span 0.62 eV (16% of ωB97M-V's).", "of_which_eV": {"zero-point": -0.19, "spin–orbit": 0.0}, "dissociation_energy_of_Fe(O2CH)2⁻_into_these_in_ωB97M-V_eV": 5.2}, {"dissociative attachment": "e⁻ + Fe(O2CH)2 → Fe(O2CH) + O2CH⁻", "eV": {"ωB97M-V": 1.63, "PBE0-D3(BJ)": 1.43, "r²SCAN-D4": 1.41, "B2GP-PLYP-D3(BJ)": 1.49, "CCSD(T)": 1.6}, "agreement": "They agree on its sign, and span 0.22 eV (13% of ωB97M-V's).", "of_which_eV": {"zero-point": -0.1, "spin–orbit": 0.0}, "dissociation_energy_of_Fe(O2CH)2⁻_into_these_in_ωB97M-V_eV": 2.86}, {"ion pair": "e⁻ + Fe(O2CH)2 → Fe(O2CH)⁺ + O2CH⁻ + e⁻", "eV": {"ωB97M-V": 8.91, "PBE0-D3(BJ)": 8.85, "r²SCAN-D4": 8.87, "B2GP-PLYP-D3(BJ)": 8.91, "CCSD(T)": 9.02}, "agreement": "They agree on its sign, and span 0.17 eV (2% of ωB97M-V's).", "of_which_eV": {"zero-point": -0.09, "spin–orbit": 0.0}}]}], "notes": ["In ωB97M-V the lowest dissociative ionisation here is e⁻ + Fe(O2CH)2 → Fe(O2CH)⁺ + O2CH + 2 e⁻, at 12.40 eV. Another is lower in B2GP-PLYP-D3(BJ).", "In ωB97M-V the lowest dissociative attachment here is e⁻ + Fe(O2CH)2 → Fe(O2CH) + O2CH⁻, at 1.63 eV. It's the lowest in the other methods too."]}, "structures": [{"species": "Fe(O2CH)2", "spin": "quintet", "⟨S²⟩_in_ωB97M-V": 6.01, "spins_relaxed": ["singlet", "triplet", "quintet"], "starts_relaxed": {"by the learned potential": 46, "by DFT": 3}, "in_ωB97X-D3(BJ)": {"parts": [{"part": "Fe", "count": 1, "Hirshfeld_charge_e": 0.59, "Hirshfeld_spin": 3.71}, {"part": "O2CH", "count": 2, "distances_Å": {"Fe–O": [2.077, 2.077]}, "Hirshfeld_charge_e": -0.29, "Hirshfeld_spin": 0.14}], "angles_degrees": {"O–Fe–O": [64, 136]}, "zero_point_energy_eV": 1.288, "atoms_Å": "Fe 0.000 0.000 0.000; O -0.808 -0.874 -1.702; C -0.097 -1.891 -1.469; O 0.667 -1.911 -0.464; H -0.141 -2.757 -2.141; O 0.869 1.823 0.483; C 0.089 1.888 1.473; O -0.740 0.961 1.688; H 0.131 2.753 2.147"}}, {"species": "Fe(O2CH)2⁺", "spin": "sextet", "⟨S²⟩_in_ωB97M-V": 8.76, "spins_relaxed": ["doublet", "quartet", "sextet"], "electronic_energies_of_other_low_spins_over_this_one_eV": {"quartet": {"ωB97M-V": 0.36, "PBE0-D3(BJ)": 0.4, "r²SCAN-D4": 0.28, "B2GP-PLYP-D3(BJ)": 0.43}}, "starts_relaxed": {"by the learned potential": 44, "by DFT": 6}, "in_ωB97X-D3(BJ)": {"parts": [{"part": "Fe", "count": 1, "Hirshfeld_charge_e": 0.91, "Hirshfeld_spin": 4.19}, {"part": "O2CH", "count": 2, "distances_Å": {"Fe–O": [1.944, 1.944]}, "Hirshfeld_charge_e": 0.05, "Hirshfeld_spin": 0.41}], "angles_degrees": {"O–Fe–O": [68, 134]}, "zero_point_energy_eV": 1.316, "atoms_Å": "Fe 0.000 0.000 0.000; O -0.441 -1.860 -0.356; C -1.293 -1.452 -1.215; O -1.382 -0.187 -1.355; H -1.907 -2.144 -1.795; O 1.670 0.992 0.087; C 1.290 1.456 1.214; O 0.148 1.058 1.624; H 1.903 2.151 1.792"}}, {"species": "Fe(O2CH)2⁻", "spin": "quartet", "⟨S²⟩_in_ωB97M-V": 3.84, "spins_relaxed": ["doublet", "quartet", "sextet"], "starts_relaxed": {"by the learned potential": 60, "by DFT": 7}, "in_ωB97X-D3(BJ)": {"parts": [{"part": "Fe", "count": 1, "Hirshfeld_charge_e": 0.11, "Hirshfeld_spin": 2.91}, {"part": "O2CH", "count": 2, "distances_Å": {"Fe–O": [1.903, 3.301]}, "Hirshfeld_charge_e": -0.56, "Hirshfeld_spin": 0.04}], "angles_degrees": {"O–Fe–O": [41, 42, 138, 139, 179, 180]}, "zero_point_energy_eV": 1.242, "atoms_Å": "Fe 0.000 0.000 0.000; O -2.136 -2.510 0.185; C -2.310 -1.515 0.872; O -1.599 -0.446 0.931; H -3.187 -1.476 1.556; O 1.598 0.445 -0.933; C 2.321 1.506 -0.859; O 2.159 2.493 -0.156; H 3.197 1.467 -1.546"}}], "notes_on_the_results": {"doubts": ["The double hybrid lies 0.66 eV outside the other functionals' range for the vertical electron affinity. Either side may be wrong, as where one determinant describes a species badly.", "In the reference determinant of B2GP-PLYP-D3(BJ), Fe(O2CH)2⁻ is a mixture of spins (⟨S²⟩ is 4.23, against 3.75 for a pure quartet), which makes B2GP-PLYP-D3(BJ) less sure.", "The quartet of Fe(O2CH) lies too close to its sextet to be sure of its spin.", "In the reference determinant of CCSD(T), Fe(O2CH)2⁻ at the neutral's structure is a mixture of spins (⟨S²⟩ is 4.37, against 3.75 for a pure quartet), which makes CCSD(T) and B2GP-PLYP-D3(BJ) less sure.", "In B2GP-PLYP-D3(BJ), Fe(O2CH)2⁻ at the neutral's structure slid away from the electronic state that it started in."]}, "run_times": ["search over shapes, conformers and spins, with the learned potential OrbMol-v2, 2 runs (5 to 9 atoms): 21 to 49 s each on 4 vCPUs (AMD EPYC).", "ωB97X-D3(BJ) relaxations of a neutral species, with its vibrations, and its single points in four functionals and with spin–orbit coupling, and its ions at that structure, its Hartree–Fock orbitals and its dipole in small fields, in PySCF (9 atoms): 1,084 s on 8 vCPUs (AMD EPYC).", "CCSD(T) in a quadruple-zeta basis, in PySCF, 6 runs (9 atoms): 2,307 to 5,359 s each on 32 vCPUs (AMD EPYC, Intel Xeon).", "search over the ions' shapes, conformers and spins, with the learned potential OrbMol-v2, 3 runs (4 to 9 atoms): 30 to 80 s each on 4 vCPUs (AMD EPYC).", "ωB97X-D3(BJ) relaxations of a cation, with its vibrations, and its single points in four functionals and with spin–orbit coupling, in PySCF (9 atoms): 1,200 s on 8 vCPUs (AMD EPYC).", "ωB97X-D3(BJ) relaxations of an anion, with its vibrations, and its single points in four functionals and with spin–orbit coupling, in PySCF (9 atoms): 2,746 s on 8 vCPUs (AMD EPYC).", "ωB97X-D3(BJ) relaxations of an anion, with a single point in ωB97M-V, in PySCF (9 atoms): 186 s on 4 vCPUs (AMD EPYC).", "ωB97X-D3(BJ) relaxations of a neutral species, with its vibrations, and its single points in four functionals and with spin–orbit coupling, and its ions at that structure, its Hartree–Fock orbitals and its dipole in small fields, in PySCF, 2 runs (4 to 5 atoms): 156 to 1,254 s each on 4 vCPUs (AMD EPYC).", "CCSD(T) in a quadruple-zeta basis, in PySCF, 6 runs (5 atoms): 164 to 630 s each on 16 vCPUs (AMD EPYC, Intel Xeon).", "ωB97X-D3(BJ) relaxations of a cation, with its vibrations, and its single points in four functionals and with spin–orbit coupling, in PySCF, 2 runs (4 to 5 atoms): 100 to 351 s each on 4 vCPUs (AMD EPYC).", "ωB97X-D3(BJ) relaxations of an anion, with its vibrations, and its single points in four functionals and with spin–orbit coupling, in PySCF, 2 runs (4 to 5 atoms): 104 to 710 s each on 4 vCPUs (AMD EPYC).", "CCSD(T) in a quadruple-zeta basis, in PySCF, 3 runs (4 atoms): 13 to 82 s each on 4 vCPUs (AMD EPYC)."]}